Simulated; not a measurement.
{"formula": "LaFe4Al8", "space_group": "I4/mmm", "property": "orbital make-up of the electronic states", "method": {"name": "r²SCAN, with Löwdin's projections of the states", "program": "our DFT code", "known_error": "In our tests on 61 crystals, our DFT code and VASP agreed within 0.05 eV on a centre and 1 point on a share nine times in ten, but another choice of orbitals often changes a share by 10 to 60% of itself, and typically moves a centre by 0.1 eV, or by 0.3 for an early metal's d and 0.7 for a metal's p."}, "notes": ["Our DFT code projects the states on free atoms' orbitals, made orthogonal by Löwdin's method, and our own script averages over energy, so counts and shares are approximate.", "A shell's centre is the mean energy of the middle 80% of its filled states, over all its element's atoms, and its marks are the means around their 10% and 90% points. Its count includes its share of the bonds, so a formally empty shell has one too.", "Energies are from the Fermi level, and states are counted down to −12 eV, or −17 for La 5d and Al 3p. A shell may have gaps between its marks, so its centre is a mean and needn't be a level. Weight in a distant band can pull a mark far out, and the centre too.", "Densities of states are of both spins, and are converged to about 5%, except beside narrow peaks and in dips. Those at the Fermi level are averaged over about 0.1 eV, so beside a steep edge they take in its tail.", "The rest of the states lies in shells that aren't named, such as most elements' outer s, or in no orbital, as between the atoms. Most metals' empty p shells aren't projected on, so their neighbours' counts and shares take in part of that weight.", "The d shell of La is wide enough to take in part of the neighbours' states, so its weight in the filled states and at the Fermi level can be too high.", "The f shell of La is empty in the free atom, so its count is mixed in from other states, and its weight in the filled states and at the Fermi level depends much on the projection.", "The remaining notes are on the crystal's structure and ground state.", "r²SCAN can give a metal moments that are too large, or that the real one lacks, and can choose the wrong order."], "values": {"filled_shells": {"La 5d": {"electrons_per_atom": 2.7, "centre_eV": -2.58, "lower_mark_eV": -6.1, "upper_mark_eV": -0.5}, "La 4f": {"electrons_per_atom": 0.2, "centre_eV": -1.63, "lower_mark_eV": -4.2, "upper_mark_eV": -0.2}, "Fe 3d": {"electrons_per_atom": 6.8, "centre_eV": -2.3, "lower_mark_eV": -4.1, "upper_mark_eV": -0.6}, "Al 3p": {"electrons_per_atom": 2.3, "centre_eV": -3.71, "lower_mark_eV": -8.1, "upper_mark_eV": -0.8}}, "states_at_the_fermi_level_per_eV_per_atom": 0.49, "mean_states_per_eV_per_atom_in_ranges_from_the_fermi_level": {"−1.5 to 0 eV": 0.65, "−0.3 to 0 eV": 0.53, "0 to 0.3 eV": 0.43, "0 to 1.5 eV": 0.45}, "shares_at_the_fermi_level_percent": {"Fe 3d": 55, "Al 3p": 27, "La 5d": 6, "La 4f": 1, "the rest": 10}, "states_at_the_fermi_level_per_eV_per_atom_of_its_element": {"La 5d": 0.38, "La 4f": 0.087, "Fe 3d": 0.87, "Al 3p": 0.22}}, "structure": {"cell": {"a": 8.9, "c": 5.014}, "sites": [["La", "2a", 0, 0, 0], ["Fe", "8f", 0.25, 0.25, 0.25], ["Al", "8i", 0.3468, 0, 0], ["Al", "8j", 0.2712, 0.5, 0]], "relaxed_in": "r²SCAN", "starting_structure": "a calculated one from the Materials Project"}, "ground_state": {"method": "r²SCAN", "program": "our DFT code", "energy_above_hull_meV_per_atom": 0, "magnetic_order": "antiferromagnetic"}, "notes_on_the_results": {"notes": ["Within 1.5 eV of the Fermi level the density of states, per eV and atom and averaged over about 0.1 eV, is highest (0.78) at −0.80 eV. Within 1.5 eV of the Fermi level it is lowest (0.39) at +0.25 eV."]}, "run_times": {"this_property": ["Our DFT code, r²SCAN single point with density of states (26 atoms, 112 k-points, 832-point k-mesh for the density of states, spin-polarised): 69 s on 16 vCPUs (AMD EPYC)."]}}